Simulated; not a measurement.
{"subject": "A step of wet etching: the Si–N bond of Si(CH₂SiH₃)(OH)₂–NHSiH₃, attacked in water by water, with 3 further water molecules", "context": "The cluster is a free molecule that stands for one site of SiCN, with no lattice to hold it. The etchant is met in rinses and every aqueous bath. Clusters and etchants are crossed systematically, so this needn't be a workable etch, and one step's rate isn't a film's etch rate.", "cluster_smiles": "O[Si:1](O)(C[SiH3])[NH:2][SiH3]", "etchant_smiles": "[OH2:3]", "numbered_atoms": "1 is the centre, 2 leaves it, and 3 or an atom like it attacks. Protons on N, O, S and halogens are free to move, so the names are of the starting forms.", "total_charge": 0, "method": {"search": "A learned potential (OrbMol-v2), with a correction for the solvent that we fitted to DFT, searched at random for the complexes, intermediates and saddles, with protons passing directly or by way of the other molecules. It kept only paths on which the named etchant breaks the named bond, though a water may bind the centre too, and which leave the cluster's other bonds whole. So an attack by another of the molecules, on another bond or on a capping group may be faster. Most of that search ran on a quicker network that we taught to copy the potential, which then refined the lowest. All structures are closed shells, so no path by way of radicals, or of the solid's own electrons and holes, was searched.", "structures_and_vibrations": "B3LYP-D4 in PySCF, in a C-PCM continuum of water with SMD's radii (but at least 2 Å for metals), then converged the lowest candidates, followed each saddle downhill to both its ends by relaxations in short steps, and gave the vibrations, by differences of its forces. Its basis is def2-SVP on H to F, and def2-TZVP on heavier atoms without the main groups' f functions, with diffuse functions on N, chalcogens and halogens. Every structure, vibration and energy here is from DFT or beyond. ", "energies": "Final energies are single points by PySCF, in the def2-TZVPD basis with density fitting, in SMD's continuum of water at 25 °C, with SMD18's radii for Br and I and at least 2 Å for each metal. Elements past Kr have def2's scalar-relativistic core potentials, and there is no other relativity, no spin–orbit coupling and no counterpoise correction. The second continuum is C-PCM, with 1.2 times the van der Waals radii (1.32 Å for H, and at least 2.4 Å for metals) and no surface tensions. The values in a vacuum are on the same structures. There most ions with two or more negative charges don't bind their last electrons, which only the basis holds in. CCSD(T) is a composite estimate of its basis limit in a vacuum, with ωB97M-V's solvation energy added: Hartree–Fock in quadruple zeta, MP2's correlation extrapolated from triple and quadruple zeta (both by PySCF), and Psi4's DLPNO-CCSD(T) less its local MP2 in triple zeta, with its normal cut-offs, but for a tight one on pairs and looser ones on triples. The bases are jun-cc-pV(n+d)Z for H, B to F and Al to Cl, cc-pwCVnZ for the d block, and aug-cc-pwCVnZ less its highest diffuse shell for the heavier p block, with core potentials from Cu on. The d block's outer cores and the heavier p block's d shells are correlated, and other cores are frozen. On 14 small reactions of ours, the local approximation was 0.014 eV (0.6% of their mean size) from canonical CCSD(T) on average, and at most 0.04 eV (3%), and bound every complex a little too weakly.", "charges_and_bond_orders": "Charges, Wiberg's bond orders (both in intrinsic atomic orbitals) and frontier levels are ωB97M-V's in SMD. Atoms are numbered by their lines in that point's own structure, and angles are in degrees.", "free_energies": "A free energy adds to each method's energy the zero-point and thermal terms of a rigid rotor and harmonic oscillator, with Grimme's free-rotor entropy for soft modes, at 1 mol/L. Each state is the lowest arrangement that was found for it, with no symmetry number or entropy of conformers, so values are for one bond. Changes of conformer and of hydrogen bonds, the moves of protons away from an intermediate's centre or within the reactants' and products' complexes, and a metal's uptake of water are all taken to be fast.", "barriers_and_rates": "The barrier is the largest rise in free energy along the path, from the separate reactants, their complex, or any intermediate that is reached before that rise's top. B3LYP-D4, with estimated thermal terms, judges which minima off the path are so reached. But where such a minimum seemed deep enough to raise the barrier, and its way in lay within about 30 kJ/mol of that top, ωB97M-V at 25 °C settles it for all methods. Every method's barrier is along the path that is lowest by ωB97M-V, which needn't be its own lowest. Rates are Eyring's, with no tunnelling or recrossing. The continuum is that of pure water at 25 °C at every temperature, which is a rough stand-in for a hot or concentrated bath, and its own entropy is counted in the energy. Bringing molecules together costs a gas's entropy here, so a barrier from the separate reactants probably grows too fast with temperature, by roughly 15 kJ/mol in 100 K, and these rates give no reliable activation energy."}, "known_errors": "These calculations missed their check against measurements, in every method. On 31 measured rates of molecules in water, ωB97M-V's barriers are 13 kJ/mol (17%) off on average, which is over a hundredfold in rate. It orders 49 of 53 clearly different pairs of molecules' rates rightly, but its differences are about as far off as the measured ones are large. Against 19 etch rates of Si, Ge and their compounds, each taken as one site's barrier, it's 27 kJ/mol (30%) off, and orders only 16 of 21 clear pairs rightly, so it doesn't predict selectivities. Its 22 activation energies are 30 kJ/mol (51%) too low on average. No molecule tested an oxidation, fluoride's attack on Si, or any bond of Si or Ge but Si–O, and nothing tested HfO₂, ZrO₂, a low-k film or any III–V compound but AlN. For Si–N bonds, ωB97M-V's barriers are 38 kJ/mol (40%) too low on average against six etch rates of silicon nitride, and they wrongly make it faster than silica in dilute HF. In our own tests, three new searches in place of the one, with an earlier and less thorough way of following them up, moved 102 barriers by 4 kJ/mol (6%) on average, 13 of them by over 10, and by at most 26. Converging and vibrating the structures again in a triple-zeta basis on every atom moved 21 smaller cases' barriers by 1.2 kJ/mol (1.4%) on average, and by at most 4. The forces leave out the grid's response. Adding it, on a finer grid, moved 34 structures' free energies by 0.3 kJ/mol on average (0.4% of a typical barrier), and by at most 3.", "separate_reactants": {"about": "The zero of every level is the cluster alone at 1 mol/L, and the etchant together with its waters at 13.8 mol/L, which is pure water's 55.3 shared among such clusters, each in the continuum.", "cluster": {"centre": "Si2", "centre's_charge": 1.8, "centre's_neighbours": [{"atoms": "Si2–N6", "group": "NH(Si), which leaves", "length_ang": 1.714, "bond_order": 0.77, "charge": -1.21, "hydrogen_bonds_accepted": 0}, {"atoms": "Si2–O1", "group": "OH", "length_ang": 1.656, "bond_order": 0.73, "charge": -0.91, "hydrogen_bonds_accepted": 0, "angle_from_the_leaving_atom": 102}, {"atoms": "Si2–O3", "group": "OH", "length_ang": 1.655, "bond_order": 0.76, "charge": -0.91, "hydrogen_bonds_accepted": 0, "angle_from_the_leaving_atom": 111}, {"atoms": "Si2–C4", "group": "CH₂(Si)", "length_ang": 1.851, "bond_order": 0.77, "charge": -1.14, "angle_from_the_leaving_atom": 115}], "highest_filled_eV": -9.756, "lowest_empty_eV": 0.785}, "etchant_with_its_waters": {"molecules": "4 H₂O", "highest_filled_eV": -11.552}}, "mechanism": "direct: no adduct of the new group was found to lie on the path", "lowest_path_found": [{"point": "the reactants' complex", "molecules": "Si₃CH₁₁NO₂ + 4 H₂O", "free_energy_at_25_C_kJ_per_mol": {"ωB97M-V": 13.8, "PBE0-D3(BJ)": 7.8, "r²SCAN-D4": 6.9, "LC-ωPBE-D3(BJ)": 15.3, "ωB97M-V in C-PCM": 14.5}, "energy_without_thermal_terms_by_ωB97M-V_kJ_per_mol": -41.1, "centre": "Si2", "centre's_charge": 1.78, "centre's_neighbours": [{"atoms": "Si2–N6", "group": "NH(Si), which leaves", "length_ang": 1.745, "bond_order": 0.71, "charge": -1.19, "hydrogen_bonds_accepted": 1}, {"atoms": "Si2–O1", "group": "OH", "length_ang": 1.641, "bond_order": 0.78, "charge": -0.93, "hydrogen_bonds_accepted": 0, "angle_from_the_leaving_atom": 109}, {"atoms": "Si2–O3", "group": "OH", "length_ang": 1.644, "bond_order": 0.78, "charge": -0.93, "hydrogen_bonds_accepted": 0, "angle_from_the_leaving_atom": 107}, {"atoms": "Si2–C4", "group": "CH₂(Si)", "length_ang": 1.851, "bond_order": 0.78, "charge": -1.12, "angle_from_the_leaving_atom": 113}]}, {"point": "saddle 1", "what": "Between the two ends of its descents, Si2–O11 forms, Si2–N6 breaks, H24 moves from O8 to O3, H27 moves from O10 to O8 and H30 moves from O11 to O10.", "unstable_mode_per_cm": "163i", "that_mode_mostly_changes": ["Si2–N6"], "free_energy_at_25_C_kJ_per_mol": {"ωB97M-V": 94.2, "PBE0-D3(BJ)": 93.0, "r²SCAN-D4": 85.9, "LC-ωPBE-D3(BJ)": 95.5, "ωB97M-V in C-PCM": 103.6}, "energy_without_thermal_terms_by_ωB97M-V_kJ_per_mol": 37.6, "centre": "Si2", "centre's_charge": 1.74, "centre's_neighbours": [{"atoms": "Si2–N6", "group": "NH₂(Si), which leaves", "length_ang": 2.463, "bond_order": 0.19, "charge": -0.97, "hydrogen_bonds_accepted": 0}, {"atoms": "Si2–O1", "group": "OH", "length_ang": 1.662, "bond_order": 0.73, "charge": -0.9, "hydrogen_bonds_accepted": 0, "angle_from_the_leaving_atom": 85}, {"atoms": "Si2–O3", "group": "O", "length_ang": 1.582, "bond_order": 0.99, "charge": -1.05, "hydrogen_bonds_accepted": 2, "angle_from_the_leaving_atom": 87}, {"atoms": "Si2–C4", "group": "CH₂(Si)", "length_ang": 1.863, "bond_order": 0.77, "charge": -1.11, "angle_from_the_leaving_atom": 86}, {"atoms": "Si2–O11", "group": "OH₂", "length_ang": 1.883, "bond_order": 0.41, "charge": -0.7, "hydrogen_bonds_accepted": 0, "angle_from_the_leaving_atom": 171}], "other_changing_bonds": [{"atoms": "O10–H30", "length_ang": 1.521, "bond_order": 0.2}, {"atoms": "O11–H30", "length_ang": 1.033, "bond_order": 0.64}]}, {"point": "the products' complex", "molecules": "Si₂CH₈O₃ + SiH₅N + 3 H₂O", "free_energy_at_25_C_kJ_per_mol": {"ωB97M-V": -19.3, "PBE0-D3(BJ)": -23.0, "r²SCAN-D4": -27.6, "LC-ωPBE-D3(BJ)": -16.9, "ωB97M-V in C-PCM": -17.5}, "energy_without_thermal_terms_by_ωB97M-V_kJ_per_mol": -73.4, "centre": "Si2", "centre's_charge": 1.82, "centre's_neighbours": [{"atoms": "Si2–N6", "group": "NH₂(Si), which leaves", "length_ang": 3.834, "bond_order": 0, "charge": -0.99, "hydrogen_bonds_accepted": 1}, {"atoms": "Si2–O1", "group": "OH", "length_ang": 1.641, "bond_order": 0.78, "charge": -0.94, "hydrogen_bonds_accepted": 0}, {"atoms": "Si2–O3", "group": "OH", "length_ang": 1.646, "bond_order": 0.76, "charge": -0.94, "hydrogen_bonds_accepted": 0}, {"atoms": "Si2–C4", "group": "CH₂(Si)", "length_ang": 1.85, "bond_order": 0.78, "charge": -1.13}, {"atoms": "Si2–O10", "group": "OH", "length_ang": 1.655, "bond_order": 0.73, "charge": -0.91, "hydrogen_bonds_accepted": 1}]}], "barrier": {"at_25_C_kJ_per_mol": {"ωB97M-V": 94.2, "PBE0-D3(BJ)": 93.0, "r²SCAN-D4": 85.9, "LC-ωPBE-D3(BJ)": 95.5, "ωB97M-V in C-PCM": 103.6}, "range_over_the_methods_kJ_per_mol": 17.7, "that_range_as_percent_of_ωB97M-V's_barrier": 19, "by_ωB97M-V_it_runs": "from the separate reactants to saddle 1", "its_parts_by_ωB97M-V_kJ_per_mol": {"energy_in_a_vacuum": 70.0, "the_continuum": -32.4, "zero_point_energy": 9.4, "thermal_enthalpy": -2.3, "minus_T_times_entropy": 49.5}, "the_same_rise_by_the_structures'_B3LYP-D4_kJ_per_mol": 96.6}, "rates": [{"celsius": 25, "barrier_by_ωB97M-V_kJ_per_mol": 94.2, "log10_of_the_rate_per_second_in_pure_water": {"ωB97M-V": -3.7, "PBE0-D3(BJ)": -3.5, "r²SCAN-D4": -2.2, "LC-ωPBE-D3(BJ)": -3.9, "ωB97M-V in C-PCM": -5.4}}, {"celsius": 80, "barrier_by_ωB97M-V_kJ_per_mol": 103.9, "log10_of_the_rate_per_second_in_pure_water": {"ωB97M-V": -2.5, "PBE0-D3(BJ)": -2.3, "r²SCAN-D4": -1.3, "LC-ωPBE-D3(BJ)": -2.7, "ωB97M-V in C-PCM": -3.9}}, {"celsius": 160, "barrier_by_ωB97M-V_kJ_per_mol": 118.3, "log10_of_the_rate_per_second_in_pure_water": {"ωB97M-V": -1.3, "PBE0-D3(BJ)": -1.2, "r²SCAN-D4": -0.3, "LC-ωPBE-D3(BJ)": -1.5, "ωB97M-V in C-PCM": -2.4}}], "another_path": {"mechanism": "associative: the centre takes a new group, and the bond breaks afterwards", "points": ["the reactants' complex", {"point": "saddle 2", "what": "Between the two ends of its descents, Si2–O11 forms and H23 moves from O8 to O3.", "unstable_mode_per_cm": "764i", "that_mode_mostly_changes": ["O8–H23", "O3–H23"], "free_energy_at_25_C_kJ_per_mol": {"ωB97M-V": 94.1, "PBE0-D3(BJ)": 89.6, "r²SCAN-D4": 77.9, "LC-ωPBE-D3(BJ)": 92.8, "ωB97M-V in C-PCM": 96.4}, "energy_without_thermal_terms_by_ωB97M-V_kJ_per_mol": 36.5, "note": "By ωB97M-V, with the thermal terms, it lies under a neighbouring minimum, and so is no barrier from that side.", "centre": "Si2", "centre's_charge": 1.73, "centre's_neighbours": [{"atoms": "Si2–N6", "group": "NH₂(Si), which leaves", "length_ang": 2.002, "bond_order": 0.41, "charge": -0.93, "hydrogen_bonds_accepted": 0}, {"atoms": "Si2–O1", "group": "OH", "length_ang": 1.675, "bond_order": 0.71, "charge": -0.91, "hydrogen_bonds_accepted": 0, "angle_from_the_leaving_atom": 87}, {"atoms": "Si2–O3", "group": "OH", "length_ang": 1.61, "bond_order": 0.89, "charge": -1.0, "hydrogen_bonds_accepted": 0, "angle_from_the_leaving_atom": 91}, {"atoms": "Si2–C4", "group": "CH₂(Si)", "length_ang": 1.872, "bond_order": 0.75, "charge": -1.12, "angle_from_the_leaving_atom": 94}, {"atoms": "Si2–O11", "group": "OH₂", "length_ang": 2.013, "bond_order": 0.35, "charge": -0.72, "hydrogen_bonds_accepted": 0, "angle_from_the_leaving_atom": 173}], "other_changing_bonds": [{"atoms": "O3–H23", "length_ang": 1.184, "bond_order": 0.45}, {"atoms": "O8–H23", "length_ang": 1.237, "bond_order": 0.41}]}, {"point": "intermediate 1", "what": "an adduct", "molecules": "Si₃CH₁₄NO₃⁺ + OH⁻ + 2 H₂O", "free_energy_at_25_C_kJ_per_mol": {"ωB97M-V": 99.0, "PBE0-D3(BJ)": 94.3, "r²SCAN-D4": 83.0, "LC-ωPBE-D3(BJ)": 97.0, "ωB97M-V in C-PCM": 100.9}, "energy_without_thermal_terms_by_ωB97M-V_kJ_per_mol": 32.5, "centre": "Si2", "centre's_charge": 1.74, "centre's_neighbours": [{"atoms": "Si2–N6", "group": "NH₂(Si), which leaves", "length_ang": 1.998, "bond_order": 0.41, "charge": -0.93, "hydrogen_bonds_accepted": 0}, {"atoms": "Si2–O1", "group": "OH", "length_ang": 1.672, "bond_order": 0.7, "charge": -0.9, "hydrogen_bonds_accepted": 0, "angle_from_the_leaving_atom": 86}, {"atoms": "Si2–O3", "group": "OH", "length_ang": 1.637, "bond_order": 0.81, "charge": -0.95, "hydrogen_bonds_accepted": 0, "angle_from_the_leaving_atom": 89}, {"atoms": "Si2–C4", "group": "CH₂(Si)", "length_ang": 1.868, "bond_order": 0.77, "charge": -1.11, "angle_from_the_leaving_atom": 93}, {"atoms": "Si2–O11", "group": "OH₂", "length_ang": 1.934, "bond_order": 0.4, "charge": -0.72, "hydrogen_bonds_accepted": 0, "angle_from_the_leaving_atom": 174}]}, {"point": "saddle 3", "what": "Between the two ends of its descents, Si2–N6 breaks, H27 moves from O10 to O8 and H30 moves from O11 to O10.", "unstable_mode_per_cm": "902i", "that_mode_mostly_changes": ["O8–H27", "O10–H27"], "free_energy_at_25_C_kJ_per_mol": {"ωB97M-V": 95.1, "PBE0-D3(BJ)": 87.6, "r²SCAN-D4": 74.4, "LC-ωPBE-D3(BJ)": 90.9, "ωB97M-V in C-PCM": 95.4}, "energy_without_thermal_terms_by_ωB97M-V_kJ_per_mol": 38.3, "note": "By ωB97M-V, with the thermal terms, it lies under a neighbouring minimum, and so is no barrier from that side.", "centre": "Si2", "centre's_charge": 1.75, "centre's_neighbours": [{"atoms": "Si2–N6", "group": "NH₂(Si), which leaves", "length_ang": 2.02, "bond_order": 0.4, "charge": -0.93, "hydrogen_bonds_accepted": 0}, {"atoms": "Si2–O1", "group": "OH", "length_ang": 1.673, "bond_order": 0.72, "charge": -0.91, "hydrogen_bonds_accepted": 0, "angle_from_the_leaving_atom": 85}, {"atoms": "Si2–O3", "group": "OH", "length_ang": 1.65, "bond_order": 0.77, "charge": -0.92, "hydrogen_bonds_accepted": 0, "angle_from_the_leaving_atom": 86}, {"atoms": "Si2–C4", "group": "CH₂(Si)", "length_ang": 1.869, "bond_order": 0.76, "charge": -1.11, "angle_from_the_leaving_atom": 93}, {"atoms": "Si2–O11", "group": "OH₂", "length_ang": 1.881, "bond_order": 0.45, "charge": -0.74, "hydrogen_bonds_accepted": 0, "angle_from_the_leaving_atom": 175}], "other_changing_bonds": [{"atoms": "O8–H27", "length_ang": 1.251, "bond_order": 0.4}, {"atoms": "O10–H27", "length_ang": 1.179, "bond_order": 0.46}, {"atoms": "O10–H30", "length_ang": 1.415, "bond_order": 0.27}, {"atoms": "O11–H30", "length_ang": 1.076, "bond_order": 0.57}]}, "the products' complex"], "barrier_at_25_C_kJ_per_mol": {"ωB97M-V": 99.0, "PBE0-D3(BJ)": 94.3, "r²SCAN-D4": 83.0, "LC-ωPBE-D3(BJ)": 97.0, "ωB97M-V in C-PCM": 100.9}}, "net_reaction": {"about": "That bond's reaction with the neutral reagent, between separate molecules in the continuum with no explicit water, each at 1 mol/L but for water, which is pure. Against eight measured equilibria, ωB97M-V's net reactions are 28 kJ/mol (109%) too favourable for the four in which HF replaces a borate's OH, and 6 (47%) off on average for the rest.", "smiles": "O + O[Si](O)(C[SiH3])N[SiH3] >> N[SiH3] + O[Si](O)(O)C[SiH3]", "free_energy_at_25_C_kJ_per_mol": {"ωB97M-V": -37.4, "PBE0-D3(BJ)": -34.0, "r²SCAN-D4": -40.1, "LC-ωPBE-D3(BJ)": -32.0, "CCSD(T)": -36.2, "ωB97M-V in C-PCM": -41.6}, "energy_without_thermal_terms_by_ωB97M-V_kJ_per_mol": -22.0}, "other_saddles_or_held_points": {"about": "These are the structures' own B3LYP-D4 energies, with no thermal terms, above the reactants' complex. None is on the paths above.", "list": [{"between": ["the products' complex", "an adduct"], "is_a_saddle": true, "energy_kJ_per_mol": 34.7, "changing_bonds_ang": ["Si–N 2.39"]}, {"between": ["the reactants' complex", "an adduct"], "is_a_saddle": true, "energy_kJ_per_mol": 82.1, "changing_bonds_ang": ["Si–N 2.01", "Si–O 2.14"]}, {"between": ["intermediate 1", "an adduct"], "is_a_saddle": true, "energy_kJ_per_mol": 92.6, "changing_bonds_ang": ["O–H 1.19", "O–H 1.23"]}, {"between": ["the reactants' complex", "an adduct"], "is_a_saddle": true, "energy_kJ_per_mol": 95.1, "changing_bonds_ang": ["O–H 1.14", "Si–O 2.09", "O–H 1.05", "O–H 1.30", "O–H 1.47"]}]}, "starts_in_the_search": 9448, "series": ["Si(OH)₂R–NHSiH₃, in which what changes is the group R on the centre", "Si(CH₂SiH₃)(OH)₂–NHSiH₃ with each etchant"], "structures_ang": {"the separate cluster": ["O 1.724 0.617 -0.516", "Si 0.727 -0.699 -0.399", "O 1.477 -2.098 -0.866", "C -0.741 -0.536 -1.515", "Si -1.819 0.973 -1.259", "N 0.370 -0.731 1.277", "Si 0.544 0.531 2.450", "H 1.904 0.996 -1.389", "H 2.237 -2.396 -0.343", "H -1.373 -1.432 -1.381", "H -0.397 -0.545 -2.565", "H -2.964 0.970 -2.208", "H -1.047 2.224 -1.479", "H -2.369 1.009 0.122", "H -0.027 -1.601 1.632", "H 0.018 1.818 1.931", "H -0.223 0.139 3.658", "H 1.958 0.762 2.850"], "the reactants' complex": ["O -1.331 -0.824 -0.762", "Si -0.058 -1.031 0.252", "O -0.217 -0.247 1.688", "C 0.059 -2.843 0.613", "Si 0.288 -3.983 -0.854", "N 1.374 -0.393 -0.515", "Si 2.930 -0.174 0.240", "O -0.199 2.482 1.564", "O -2.111 1.699 -1.435", "O 0.560 2.394 -1.046", "O -2.884 2.641 0.998", "H -1.611 0.085 -1.038", "H 1.452 -0.670 -1.498", "H -0.846 -3.162 1.161", "H 0.916 -2.997 1.294", "H -0.904 -3.965 -1.741", "H 0.504 -5.386 -0.409", "H 1.467 -3.576 -1.663", "H -2.516 2.086 -0.616", "H 3.868 0.353 -0.781", "H 2.803 0.798 1.351", "H 3.497 -1.432 0.797", "H -1.953 2.691 1.323", "H 0.178 2.595 0.652", "H -2.757 1.820 -2.146", "H 0.354 3.008 2.161", "H 0.898 1.474 -0.957", "H -0.364 2.265 -1.355", "H -0.187 0.742 1.701", "H -3.211 3.553 1.021"], "saddle 1": ["O -0.439 1.856 1.326", "Si 0.115 0.572 0.427", "O 0.222 0.686 -1.147", "C 0.224 -1.076 1.289", "Si -0.202 -1.066 3.111", "N -2.272 0.058 0.111", "Si -2.478 -0.950 -1.321", "O 2.031 -0.697 -2.399", "O -1.059 2.630 -2.392", "O 3.664 -0.239 -0.326", "O 1.863 1.055 0.937", "H -1.385 2.047 1.303", "H -2.758 0.954 0.005", "H -0.422 -1.816 0.792", "H 1.258 -1.448 1.189", "H -0.046 -2.423 3.699", "H -1.612 -0.642 3.323", "H 0.678 -0.138 3.868", "H -2.634 -0.364 0.971", "H -1.425 -1.987 -1.355", "H -2.417 -0.083 -2.516", "H -3.797 -1.638 -1.300", "H 2.272 -0.215 -3.204", "H 1.298 -0.148 -1.960", "H -0.587 1.879 -1.920", "H -1.829 2.212 -2.804", "H 3.163 -0.489 -1.154", "H 3.887 -1.076 0.111", "H 2.066 2.004 0.872", "H 2.623 0.541 0.462"], "the products' complex": ["O -2.382 -1.396 -0.055", "Si -0.775 -1.167 0.186", "O 0.074 -1.122 -1.223", "C -0.133 -2.588 1.181", "Si 1.714 -2.740 1.449", "N 1.848 1.376 1.350", "Si 2.801 1.368 -0.117", "O -1.655 2.281 -0.639", "O -3.783 0.641 -1.209", "O -0.629 0.291 0.958", "O -0.421 1.059 -2.791", "H -2.920 -0.674 -0.469", "H -0.090 -0.361 -1.838", "H -0.621 -2.559 2.172", "H -0.470 -3.522 0.694", "H 2.272 -1.525 2.096", "H 2.014 -3.898 2.332", "H 2.429 -2.949 0.164", "H 1.604 2.306 1.701", "H 4.110 2.064 0.015", "H 2.010 2.046 -1.168", "H 3.051 -0.045 -0.480", "H -1.606 3.183 -0.289", "H -1.279 1.685 0.054", "H -3.154 1.375 -1.013", "H -4.592 0.862 -0.723", "H 0.298 0.657 1.111", "H 2.250 0.849 2.129", "H -1.101 0.874 -3.456", "H -0.865 1.629 -2.122"], "saddle 2": ["O -0.636 1.786 1.073", "Si -0.455 0.313 0.295", "O -0.352 0.232 -1.310", "C -0.341 -1.220 1.361", "Si -0.428 -0.900 3.202", "N -2.453 0.249 0.191", "Si -3.095 -0.734 -1.178", "O 1.700 0.256 -2.595", "O 2.485 2.350 -1.213", "O 2.803 -1.351 -0.834", "O 1.529 0.562 0.535", "H 0.171 2.186 1.425", "H -2.766 1.222 0.088", "H -1.151 -1.925 1.108", "H 0.606 -1.747 1.160", "H 0.663 0.004 3.650", "H -0.312 -2.167 3.974", "H -1.725 -0.269 3.567", "H -2.856 -0.052 1.087", "H -2.324 -1.987 -1.268", "H -3.041 0.075 -2.407", "H -4.507 -1.048 -0.849", "H 0.640 0.234 -1.957", "H 1.520 0.135 -3.538", "H 2.226 1.665 -1.900", "H 1.911 3.113 -1.378", "H 2.493 -0.835 -1.639", "H 3.768 -1.270 -0.827", "H 1.878 1.336 0.005", "H 2.049 -0.213 0.174"], "intermediate 1": ["O -0.717 1.495 0.882", "Si -0.418 0.000 0.195", "O -0.353 -0.168 -1.433", "C -0.241 -1.489 1.307", "Si -0.365 -1.108 3.136", "N -2.405 -0.173 0.081", "Si -3.304 1.265 -0.542", "O 1.877 -0.029 -2.711", "O 2.228 2.148 -1.407", "O 2.952 -1.431 -0.856", "O 1.474 0.366 0.362", "H 0.050 2.013 1.164", "H -2.777 -0.415 1.008", "H -1.012 -2.240 1.067", "H 0.737 -1.969 1.136", "H 0.672 -0.131 3.555", "H -0.191 -2.339 3.952", "H -1.698 -0.533 3.462", "H -2.596 -0.997 -0.501", "H -2.474 1.958 -1.543", "H -3.623 2.122 0.614", "H -4.548 0.764 -1.170", "H 0.527 -0.122 -1.959", "H 1.857 -0.172 -3.667", "H 2.168 1.366 -2.065", "H 3.165 2.386 -1.359", "H 2.581 -2.326 -0.842", "H 2.590 -0.992 -1.708", "H 1.789 1.147 -0.199", "H 2.055 -0.397 0.041"], "saddle 3": ["O -0.668 1.874 1.003", "Si -0.454 0.369 0.304", "O -0.502 0.222 -1.339", "C -0.347 -1.135 1.408", "Si -0.335 -0.746 3.239", "N -2.471 0.292 0.231", "Si -3.179 -0.841 -0.978", "O 1.791 0.038 -2.666", "O 2.214 2.361 -1.487", "O 2.647 -1.214 -0.789", "O 1.412 0.597 0.370", "H 0.138 2.321 1.297", "H -2.781 1.249 0.019", "H -1.181 -1.832 1.226", "H 0.581 -1.688 1.187", "H 0.784 0.165 3.593", "H -0.186 -1.987 4.046", "H -1.607 -0.091 3.648", "H -2.843 0.110 1.171", "H -2.365 -2.070 -1.015", "H -3.236 -0.154 -2.280", "H -4.549 -1.166 -0.517", "H 0.342 0.144 -1.877", "H 1.851 -0.354 -3.548", "H 3.153 2.600 -1.460", "H 2.153 1.573 -2.101", "H 2.313 -0.679 -1.784", "H 3.605 -1.103 -0.701", "H 1.736 1.370 -0.176", "H 1.983 -0.226 -0.024"]}, "run_times": ["search by a learned potential (OrbMol-v2) plus a model of solvation (30 atoms): 1,116 s on 32 vCPUs (Intel Xeon).", "convergence of saddles, with the descents to their ends, by B3LYP-D4 in C-PCM water, in PySCF, 9 runs (30 atoms): 666 to 1,765 s each on 8 vCPUs (AMD EPYC, Intel Xeon).", "relaxation of the lowest candidates by B3LYP-D4 in C-PCM water, in PySCF, 4 runs (18 to 30 atoms): 223 to 490 s each on 8 vCPUs (AMD EPYC).", "vibrations by B3LYP-D4 in C-PCM water, in PySCF, 6 runs (30 atoms): 527 to 1,039 s each on 32 vCPUs (AMD EPYC, Intel Xeon).", "search by a learned potential (OrbMol-v2) plus a model of solvation, 3 runs (12 to 18 atoms): 36 to 287 s each on 16 vCPUs (AMD EPYC).", "vibrations by B3LYP-D4 in C-PCM water, in PySCF (18 atoms): 230 s on 16 vCPUs (Intel Xeon).", "relaxation of the lowest candidates by B3LYP-D4 in C-PCM water, in PySCF, 4 runs (3 to 14 atoms): 17 to 429 s each on 4 vCPUs (AMD EPYC).", "vibrations by B3LYP-D4 in C-PCM water, in PySCF, 4 runs (3 to 14 atoms): 7 to 440 s each on 4 vCPUs (AMD EPYC, Intel Xeon).", "search by a learned potential (OrbMol-v2) plus a model of solvation, 2 runs (3 to 7 atoms): 10 to 22 s each on 4 vCPUs (AMD EPYC).", "def2-TZVPD single points in PySCF, in four functionals in SMD water, and in ωB97M-V also in C-PCM and a vacuum, 11 runs (3 to 30 atoms): 18 to 1,160 s each on 4 vCPUs (AMD EPYC, Intel Xeon)."]}